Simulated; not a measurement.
{"formula": "CuGaTeS", "space_group": "Cc", "property": "point defect", "of": {"defect": "Cu on Ga's site"}, "method": {"name": "r²SCAN supercell at one k-point, searched from several starting structures in PBEsol, corrected for its size, and set against HSE06's band edges", "program": "VASP 6.6.1, with our DFT code for the band edges and the permittivity, and pydefect 0.10.1 for the correction"}, "notes": ["Charges from +2 to −4 were calculated, in a supercell of 48 atoms whose images lie 10.6 Å apart. There, at one mean-value k-point, away from Γ, VASP relaxed 21 defect structures with PBEsol, and then, with r²SCAN, the best at each charge that the defect held. A relaxation stops, often at its first step in the second functional, once it is predicted to gain under 4 meV more in the first or 8 meV in the second, and that gain is counted. One that runs out of steps may have up to 50 meV left. The size correction (after Kumagai and Oba) uses a static permittivity of 11.8 to 12.9 by axis.", "The band edges are HSE06's, by our DFT code, 1.6 eV apart. Aligned by the mean electrostatic potential, HSE06's valence-band top lies 0.53 eV below r²SCAN's, and its conduction-band bottom 0.17 eV above r²SCAN's, whose gap is 0.92 eV with the supercell's settings. These values leave out spin–orbit coupling, which narrows the ground state's gap by 0.03 eV. Unless it is said below, a deep level stays put while those edges move, so its depth changes by that edge's shift.", "Each charge's spin was chosen at a k-point that splits degenerate levels, and in PBEsol unless another came close there, so a higher one may be the true one. Only the nearest neighbours are listed, so longer bonds may be left out.", "The remaining notes are on the crystal's structure and ground state.", "r²SCAN puts Cu's and Ag's filled d levels too high, so such a compound's gap is typically 0.6 to 1.1 eV too narrow, and can close."], "caution": "Some of these results are doubtful; see the notes after them.", "structure": {"cell": {"a": 8.021, "b": 8.025, "c": 6.854, "beta": 124.91}, "sites": [["Cu", "4a", 0, 0.1517, 0], ["Ga", "4a", 0.0433, 0.3916, 0.4996], ["Te", "4a", 0.1456, 0.1189, 0.7502], ["S", "4a", 0.1524, 0.3752, 0.2495]], "relaxed_in": "r²SCAN", "starting_structure": "a calculated one from the Open Quantum Materials Database"}, "values": {"stable_charges": null, "transition_levels": null, "formation_energy_with_fermi_level_at_valence_band_top_eV": null, "formation_energy_with_fermi_level_in_mid_gap_eV": null}, "ground_state": {"method": "r²SCAN", "program": "our DFT code", "energy_above_hull_meV_per_atom": 40, "magnetic_order": "none"}, "notes_on_the_results": {"notes": ["The defect's levels aren't settled, since at a charge of −4 the whole cell rearranged. Started from the same rearrangement, the perfect supercell gains nothing that matters in PBEsol, so the rearrangement is the defect's own, and reaches too far for this cell.", "The study goes on without counting those runs of the defect, so none of the numbers below is settled. That leaves no calculated state at a charge of −4, though one there may be stable. It may lie far lower, so any formation energy below may be far too high, and any charge beyond those that were calculated is a guess. As the Fermi level rises through the gap, the defect's charge goes from 0 to −1, then −2. (0/−1) lies 0.08 eV above the valence-band top and 1.54 eV below the conduction-band bottom. (−1/−2) lies 1.05 eV above the valence-band top and 0.57 eV below the conduction-band bottom. At a charge of 0 the hole has a wide orbital made of the band's own states, so that hole's energy is counted from the valence-band top, and moves with it from r²SCAN to HSE06. But one of the defect's orbitals is on the border between those that move with their band edge and those that don't, which leaves its donor level, its acceptor level and its deepest level unsettled.", "At a charge of −2, it has 2 S at 2.28 Å and 2 Te at 2.61 Å, where Ga had 2 S at 2.34 Å and 2 Te at 2.61 Å. At a charge of −1, with one unpaired electron and 36% of the atoms' spin on two Cu and one Te, it has 2 S at 2.28 Å and 2 Te at 2.61 Å, where Ga had 2 S at 2.34 Å and 2 Te at 2.61 Å. At a charge of 0, with two unpaired electrons and 38% of the atoms' spin on two Cu, two Te and one S, it has 2 S at 2.27 Å and 2 Te at 2.61 Å, where Ga had 2 S at 2.34 Å and 2 Te at 2.61 Å.", "Formation energy, not settled: 0.05 eV with the Fermi level in mid-gap (0.78 eV at the valence-band top and −1.33 eV at the conduction-band bottom), under the conditions of growth that favour the defect most, with chemical potentials, counted from the elements at 0 K, of −0.03 eV for Cu and −1.00 eV for Ga, in equilibrium with solid CuGaTe₂ from the Materials Project and solid Cu₂GaTe₃ from Alexandria. Under the conditions that favour it least, it costs 0.57 eV more. Where the energy is below zero, the defect would form until it had moved the Fermi level. These energies put the crystal 40 meV per atom above its competing phases of other formulas, so it is taken as level with them, which narrows the chemical potentials' range or fixes them.", "At a charge of −2 the defect can capture a hole from the valence-band top, which frees 1.05 eV. Its luminescence isn't settled, since its levels aren't, so these numbers are only for information. The atoms then move, by 1.0 amu^½ Å in mass-weighted distance, and give 0.06 eV to phonons, so the emission peaks at 0.99 eV. Of that relaxation, 0.04 eV is the correction for the cell's size, mostly for the ions' polarisation beyond it. The motion and its forces are only those within the cell. They relax too little within the cell for the phonons' energy to be told from noise, but by a classical estimate the band is 0.13 eV wide at half its height at 300 K. As it came, that energy is 25 meV, for a Huang–Rhys factor of 2.5, which is only for information. The two states' parabolas cross 4.0 eV up, which is the classical barrier to capture without light. Any error in HSE06's gap passes into these energies.", "At a charge of −4 at least one starting structure didn't settle, or rearranged the whole cell, and is left out. Where Cu has a partly filled d or f shell, its levels are less sure, since r²SCAN misplaces such a shell.", "These further numbers aren't settled. A state at a charge of −4 isn't counted, since the whole cell rearranged. If it is counted, then by r²SCAN's own states, at +2, +1, 0, −1, −2, −3 and −4, the uncounted state at a charge of −4 misses being stable by 0.54 eV."], "on_the_method": {"known_error": "This sort of defect wasn't checked systematically, but donors' levels deeper than 0.1 eV were 0.4 eV from measured ones on average, and anion vacancies' 0.6 eV; formation energies were 0.5 eV off for Schottky and Frenkel pairs, nearly all in halides, and a like calculation of neutral oxygen vacancies was 0.8 eV off."}}, "run_times": {"this_property": ["Our DFT code, r²SCAN single point (8 atoms, 60 k-points): 13 s on 4 vCPUs (AMD EPYC).", "Our DFT code, HSE06 single point with band energies (8 atoms, 80 k-points, bands at 4 k-points): 2.7 min on 16 vCPUs (AMD EPYC).", "Our DFT code, r²SCAN single point with band energies (8 atoms, 5×5×5 k-mesh, bands at 4 k-points): 18 s on 4 vCPUs (AMD EPYC).", "Our DFT code, r²SCAN DFPT Γ-point phonons, permittivity and Born charges with their ground state (8 atoms, 128 k-points, further k-points of its own for the field's response): 3.0 min on 16 vCPUs (AMD EPYC).", "pydefect, finite-size charge corrections, 28 runs: 2 to 4 s each on 4 vCPUs, summing to 60 s.", "Its runs, timed or not, include those on the perfect crystal, and any on an element, but not those behind its hull of competing phases."]}}